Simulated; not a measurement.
{"formula": "MnSn3Se4", "space_group": "Cmmm", "property": "relaxed structure and formation energy", "method": {"name": "r²SCAN+rVV10", "program": "dft", "known_error": "On compounds with a large volume per atom in our tests, it missed measured formation enthalpies by 0.06 eV per atom and volumes by 1.7% on average. Its competing phases and elements may have used one too. Put on one zero, their energies agreed within 0.13 meV per atom in nine of ten, but about one magnetic run in fifty ended in another state."}, "notes": ["A learned potential took the relaxation's first steps, and DFT finished it. No distortion of lower symmetry was looked for, except any that an order of spins or orbitals brings, so the crystal may be unstable against one.", "The values with spin–orbit coupling rest on a further run, with no atom moved and the spins started along c. All the others leave it out.", "The hull is built from a list of measured and predicted phases of these elements, in the same method. Most of those were relaxed by a learned potential and then loosely by DFT, which in a few left the potential's cell as it was.", "In our tests the cohesive energies of 22 transition metals missed by 0.4 eV per atom on average, and a compound carries its elements' errors in proportion.", "A label such as Sn1 counts that element's sites, in the structure's order.", "The formation energy is relative to antiferromagnetic δ-Mn (lower in r²SCAN+rVV10 than its usual form), grey Sn and trigonal Se.", "Our list of phases has no other structure of this formula, so none was compared.", "Its two gaps alone don't show whether spin–orbit coupling has inverted the bands.", "r²SCAN+rVV10 can give a metal moments that are too large, or that the real one lacks, and can choose the wrong order."], "caution": "Some of these results are doubtful; see the notes after them.", "values": {"formation_energy_eV_per_atom": -0.512, "energy_above_hull_meV_per_atom": 79, "cohesive_energy_eV_per_atom": 3.6, "band_gap_eV": 0.0, "states_at_fermi_level_per_eV_per_atom": 0.004, "unenhanced_sommerfeld_coefficient_mJ_per_K2_per_mol_of_atoms": 0.01, "density_g_per_cm3": 6.02, "volume_Å3_per_atom": 25.06, "magnetic_order": "antiferromagnetic", "kind_of_order_is_decided_in_this_method": true, "net_moment_μB_per_formula_unit": 0.0, "formation_energy_with_spin_orbit_eV_per_atom": -0.504, "band_gap_with_spin_orbit_eV": 0.08, "dimensions_of_bonding": 3, "is_polar": false, "nearest_neighbours_Å": {"Mn–Se": 2.78, "Sn–Se": 2.93}, "neighbours": {"Mn": "6 Se (2 at 2.78 and 4 at 2.81 Å) [MnSe₆ octahedron, angles 85 to 95°]", "Sn1": "6 Se at 3.06 Å [SnSe₆ octahedron, angles 85 to 95°]", "Sn2": "6 Se at 2.93 Å [SnSe₆ octahedron, angles 85 to 95°]", "Se1": "2 Mn at 2.81 Å and 4 Sn (2 at 2.93 and 2 at 3.06 Å)", "Se2": "1 Mn at 2.78 Å and 5 Sn (4 at 2.93 and 1 at 3.06 Å)"}, "lowest_mixture_of_other_formulas": [{"formula": "SnSe", "space_group": "Pnma", "share_of_atoms": 0.75, "formation_energy_eV_per_atom": -0.478, "structure_is_from": "the Materials Project"}, {"formula": "MnSe", "space_group": "P6_3/mmc", "share_of_atoms": 0.25, "formation_energy_eV_per_atom": -0.93, "structure_is_from": "the Materials Project"}], "energy_above_that_mixture_meV_per_atom": 79}, "structure": {"cell": {"a": 8.304, "b": 11.682, "c": 4.133}, "sites": [["Mn", "2a", 0, 0, 0], ["Sn", "2b", 0.5, 0, 0], ["Sn", "4f", 0.25, 0.25, 0.5], ["Se", "4h", 0.2286, 0, 0.5], ["Se", "4i", 0, 0.2377, 0]], "relaxed_in": "r²SCAN+rVV10", "before_relaxation": {"source": "a calculated one from the Alexandria database", "space_group": "Cmmm", "cell": {"a": 8.382, "b": 11.786, "c": 4.169}, "sites": [["Mn", "2a", 0, 0, 0], ["Sn", "2b", 0.5, 0, 0], ["Sn", "4f", 0.25, 0.25, 0.5], ["Se", "4h", 0.2268, 0, 0.5], ["Se", "4i", 0, 0.2364, 0]]}}, "notes_on_the_results": {"notes": ["The states at the Fermi level are averaged over about 0.1 eV. The mesh of k-points doesn't resolve so few, so they and the Sommerfeld coefficient are only rough.", "Through its 6 Se, Mn shares edges with 2 Mn and 10 Sn, and corners with 6 Sn. Through its 6 Se, Sn1 shares edges with 2 Mn and 10 Sn, and corners with 6 Mn. Through its 6 Se, Sn2 shares edges with 4 Mn and 8 Sn, and corners with 6 Sn (Sn–Se–Sn 173 to 174°).", "It has no gap, as the valence and conduction bands overlap, by at least 0.06 eV.", "Its bands, in r²SCAN+rVV10, touch or overlap only slightly, and that functional can close a real gap."]}, "run_times": {"relaxation_and_ground_state": ["The learned potential PET-OMat, first guess at the structure, which DFT may not use (8 atoms): 7 s on 4 vCPUs (Intel Xeon).", "r²SCAN+rVV10 single point, 3 runs (8 atoms, spin-polarised): from 13 s (54 k-points) to 21 s (144 k-points, light settings) on 4 vCPUs (AMD EPYC), summing to 51 s.", "r²SCAN+rVV10 single point, 7 runs (spin-polarised): from 7 s (8 atoms, 320 k-points, light settings) to 16 s (16 atoms, 160 k-points, light settings) on 16 vCPUs (AMD EPYC), summing to 76 s.", "r²SCAN+rVV10 relaxation, 5 runs (spin-polarised): from 15 s (8 atoms, 224 k-points, 5 steps) to 59 s (16 atoms, 216 k-points, 4 steps) on 16 vCPUs (AMD EPYC), summing to 2.7 min.", "r²SCAN+rVV10 single point with band energies, 4 runs (16 atoms, 216 k-points, spin-polarised): from 33 s (bands at 22 k-points) to 80 s (bands at 150 k-points) on 16 vCPUs (AMD EPYC), summing to 3.6 min.", "r²SCAN+rVV10 single point with density of states (16 atoms, 48 k-points, 384-point k-mesh for the density of states, spin-polarised): 60 s on 16 vCPUs (AMD EPYC).", "r²SCAN+rVV10+SOC single point with density of states (16 atoms, 48 k-points, 384-point k-mesh for the density of states): 18 min on 16 vCPUs (Intel Xeon).", "r²SCAN+rVV10+SOC single point with band energies, 2 runs (16 atoms, 48 k-points): 3.8 min (bands at 12 k-points) and 20 min (with a search for the band edges over many further k-points) on 16 vCPUs (AMD EPYC).", "Together these used 14 vCPU-hours."]}}